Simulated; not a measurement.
{"formula": "Li2Y2PaSe6", "space_group": "C2/m", "property": "electric field gradients and quadrupole couplings", "method": {"name": "r²SCAN+rVV10", "program": "dft", "known_error": "In our tests on 74 crystals, none a known magnet or with a U, 83 quadrupole couplings lay typically 10% from the measured ones, but small ones can be far off, and in four salts with nearly degenerate d orbitals Fe's Mössbauer splittings were mostly 1.6 to 3 times too large."}, "notes": ["The gradients are for atoms at rest. Vzz is the tensor's principal value of largest size. A coupling is the size of eQVzz/h, for the isotope's tabulated quadrupole moment Q (Stone, IAEA, INDC(NDS)-0833, 2021). A site's number counts its element's sites in the structure's order.", "Spin–orbit coupling is left out, which can move the gradients at and beside Pa. In our tests it moved some heavy elements' by next to nothing, and Bi's in Bi₂Se₃ by over half.", "The gradients are those of the magnetic state, whose order, uneven filling of the orbitals or slight distortion can give a site a gradient or an asymmetry that the structure's symmetry forbids. Where it makes a site's atoms differ, the largest is given. An NQR line leaves out the hyperfine field of that order, which would split it.", "The remaining notes are on the crystal's structure and ground state.", "Few compounds of Pa have been made, so a missing competing phase is likelier than usual.", "A partly filled 5f shell has several states in r²SCAN, and a calculation can end in one that is up to 0.1 eV per atom above the lowest, with another gap and another ranking of the magnetic orders.", "r²SCAN puts the filled 5f levels of protactinium too high and the empty ones too low, so the real gap may be much wider than r²SCAN's.", "With spin–orbit coupling a gap in r²SCAN+rVV10 is usually too narrow, so it needn't be nearer the real one than the gap without.", "r²SCAN+rVV10 can choose the wrong magnetic order, or give one to a crystal that really has none."], "caution": "Some of these results are doubtful; see the notes after them.", "structure": {"cell": {"a": 7.098, "b": 12.267, "c": 6.821, "beta": 110.24}, "sites": [["Li", "4g", 0, 0.1692, 0], ["Y", "4h", 0, 0.3348, 0.5], ["Pa", "2c", 0, 0, 0.5], ["Se", "4i", 0.2459, 0, 0.2482], ["Se", "8j", 0.2475, 0.1684, 0.7511]], "relaxed_in": "r²SCAN+rVV10", "starting_structure": "a calculated one from the Alexandria database"}, "values": {"sites": {"Li": {"Vzz_1e21_V_per_m2": 0.017, "asymmetry": 0.04, "Vzz_axis": "at 54° to its shortest bond (to Se)", "isotope": "7Li", "quadrupole_coupling_size_MHz": 0.016, "highest_NQR_line_MHz": 0.008}, "Y": {"Vzz_1e21_V_per_m2": 1.95, "asymmetry": 0.28}, "Pa": {"Vzz_1e21_V_per_m2": null}, "Se1": {"Vzz_1e21_V_per_m2": -5.48, "asymmetry": 0.18}, "Se2": {"Vzz_1e21_V_per_m2": 2.87, "asymmetry": 0.19}}}, "ground_state": {"method": "r²SCAN+rVV10", "program": "dft", "energy_above_hull_meV_per_atom": 31, "magnetic_order": "ferromagnetic", "kind_of_order_is_decided_in_this_method": false}, "notes_on_the_results": {"notes": ["In 10²¹ V/m², Vzz comes out as +9.62 (asymmetry 0.94) at Pa. That isn't given as a value, since the f shell may be partly filled, and this calculation can't be relied on for which of its orbitals are filled.", "Where the asymmetry is near 1, Vzz's sign and axis say little.", "The remaining notes are on the crystal's structure and ground state.", "The ground state's moments on protactinium are the spins alone, without the orbital moments that spin–orbit coupling brings. The real moments on protactinium, and their order, may be quite different, or they may vanish.", "The magnetic order is undecided, since the lowest states are too close to rank with confidence.", "The gap depends on the order: in r²SCAN+rVV10 and on the same k-points, another state, with opposed spins and no net moment, has a gap that is 0.05 eV wider."]}, "run_times": {"this_property": ["r²SCAN+rVV10 single point with electric field gradients (11 atoms, 162 k-points, spin-polarised): 28 s on 16 vCPUs (AMD EPYC)."]}}